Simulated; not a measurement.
{"formula": "ScIBr3", "space_group": "P-1", "property": "relaxed structure and formation energy", "method": {"name": "r²SCAN+rVV10", "program": "dft", "known_error": "On layered crystals in our tests, it missed measured formation enthalpies by 0.08 eV per atom and volumes by 1.9% on average. Its competing phases and elements may have used any of our builds. Put on one zero, their energies agreed within 0.13 meV per atom in nine of ten, but about one magnetic run in fifty ended in another state."}, "notes": ["A learned potential took the relaxation's first steps, and DFT finished it. No distortion of lower symmetry was looked for, except any that an order of spins or orbitals brings, so the crystal may be unstable against one.", "The values with spin–orbit coupling rest on a further run, with no atom moved. All the others leave it out.", "The hull is built from a list of measured and predicted phases of these elements, in the same method. Most of those were relaxed by a learned potential and then loosely by DFT, which in a few left the potential's cell as it was.", "In our tests the cohesive energies of 22 transition metals missed by 0.4 eV per atom on average, and a compound carries its elements' errors in proportion.", "A label such as Br1 counts that element's sites, in the structure's order.", "Our list of phases has no other structure of this formula, so none was compared.", "The gap of a halide in r²SCAN+rVV10 is typically 25 to 35% too narrow, by our tests.", "With spin–orbit coupling a gap in r²SCAN+rVV10 is usually too narrow, so it needn't be nearer the real one than the gap without."], "structure": {"cell": {"a": 6.564, "b": 6.621, "c": 10.172, "alpha": 92.15, "beta": 98.67, "gamma": 119.44}, "sites": [["Sc", "2i", 0.1673, 0.3321, 0.0001], ["I", "2i", 0.3455, 0.0784, 0.495], ["Br", "2i", 0.1008, 0.9641, 0.848], ["Br", "2i", 0.2031, 0.6836, 0.1529], ["Br", "2i", 0.4434, 0.6109, 0.844]], "relaxed_in": "r²SCAN+rVV10", "before_relaxation": {"source": "a calculated one from the Alexandria database", "space_group": "P-1", "cell": {"a": 6.744, "b": 6.791, "c": 11.072, "alpha": 90.05, "beta": 98.79, "gamma": 119.6}, "sites": [["Sc", "2i", 0.1665, 0.3325, 0.0001], ["I", "2i", 0.3627, 0.0925, 0.496], ["Br", "2i", 0.0954, 0.9764, 0.8595], ["Br", "2i", 0.186, 0.6613, 0.1422], ["Br", "2i", 0.4512, 0.6151, 0.8582]]}}, "values": {"formation_energy_eV_per_atom": -1.504, "energy_above_hull_meV_per_atom": 59, "cohesive_energy_eV_per_atom": 3.53, "band_gap_eV": 1.44, "gap_is_direct": true, "least_direct_gap_eV": 1.44, "density_g_per_cm3": 3.62, "volume_Å3_per_atom": 37.74, "magnetic_order": "none", "formation_energy_with_spin_orbit_eV_per_atom": -1.501, "band_gap_with_spin_orbit_eV": 1.23, "least_direct_gap_with_spin_orbit_eV": 1.23, "dimensions_of_bonding": 2, "is_polar": false, "nearest_neighbours_Å": {"Sc–Br": 2.63, "I–I": 2.69}, "neighbours": {"Sc": "6 Br (1 at 2.63, 4 at 2.64 and 1 at 2.65 Å) [ScBr₆ octahedron, angles 87 to 94°]", "I": "1 I at 2.69 Å", "Br1": "2 Sc at 2.64 Å (93° apart)", "Br2": "2 Sc at 2.63 and 2.64 Å (93° apart)", "Br3": "2 Sc at 2.64 and 2.65 Å (92° apart)"}, "shortest_distances_of_other_pairs_Å": {"Sc–Sc": 3.81}, "lowest_mixture_of_other_formulas": [{"formula": "ScBr3", "space_group": "R-3", "share_of_atoms": 0.8, "formation_energy_eV_per_atom": -1.954, "structure_is_by_analogy": true}, {"formula": "I2", "share_of_atoms": 0.2}], "energy_above_that_mixture_meV_per_atom": 59}, "notes_on_the_results": {"notes": ["Through its 6 Br, Sc shares edges with 3 Sc. That count leaves out I.", "The strongest bonds, judged by their lengths, form layers and separate I₂ groups, and the shortest contact between those is I–Br at 3.97 Å.", "The formation energy is relative to hcp Sc (ferromagnetic in r²SCAN+rVV10, unlike the real metal; the moments lower that metal by about 40 meV per Sc atom), solid I₂ and solid Br₂.", "No moments survive from a start with parallel spins.", "The band gap is direct, at the zone-boundary point k = (0.5, −0.5, 0). Here k is in the reciprocal axes of the conventional cell."]}, "run_times": {"relaxation_and_ground_state": ["The learned potential PET-MAD, first guess at the structure, which DFT may not use (10 atoms): 16 s on 4 vCPUs (Intel Xeon).", "r²SCAN+rVV10 single point (10 atoms, 32 k-points, spin-polarised): 29 s on 16 vCPUs (Intel Xeon).", "r²SCAN+rVV10 single point (10 atoms, 18 k-points): 5 s on 4 vCPUs (Intel Xeon).", "r²SCAN+rVV10 relaxation, 2 runs (10 atoms): 8 s (32 k-points, 7 steps) and 23 s (120 k-points, 2 steps) on 16 vCPUs (Intel Xeon).", "r²SCAN+rVV10 single point with band energies, 2 runs (10 atoms, 32 k-points): 10 s (bands at 37 k-points) and 15 s (bands at 112 k-points) on 16 vCPUs (Intel Xeon).", "r²SCAN+rVV10 single point with band energies (10 atoms, 32 k-points, bands at 15 k-points): 24 s on 4 vCPUs (Intel Xeon).", "r²SCAN+rVV10+SOC single point with band energies, 2 runs (10 atoms, 18 k-points): 13 s (bands at 12 k-points) and 21 s (with a search for the band edges over many further k-points) on 16 vCPUs (Intel Xeon).", "Together these used 35 vCPU-minutes."]}}